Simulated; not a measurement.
{"formula": "Rb4AgCd3F12", "space_group": "Im-3m", "property": "Bader charges", "method": {"name": "r²SCAN, with Bader's analysis of the density", "program": "our DFT code", "known_error": "In our tests on over 100 crystals, our DFT code's and VASP's mean charges of an element differed by 0.01 e in the median, and by about 0.3 e at most, in perchlorates, where our DFT code's match a calculation with all the electrons."}, "notes": ["Sites are numbered by element in the order of the structure's list, and are given only where an element's atoms differ by 0.05 e or more.", "A range is over the atoms of one site, which the magnetic order or its distortion makes unlike.", "A Bader charge is not an oxidation state: in a salt it's usually smaller, and in an alloy it also counts how the atoms share the space.", "Our own script averages the atoms' charges, and gives any maximum of the density on a bond between two like atoms of a non-metal or metalloid to those atoms.", "The remaining notes are on the crystal's structure and ground state.", "r²SCAN can choose the wrong magnetic order, or give one to a crystal that really has none."], "caution": "The crystal's structure or ground state is in some doubt; see the notes after the results.", "structure": {"cell": {"a": 8.821}, "sites": [["Rb", "8c", 0.25, 0.25, 0.25], ["Ag", "2a", 0, 0, 0], ["Cd", "6b", 0, 0.5, 0.5], ["F", "12d", 0.25, 0, 0.5], ["F", "12e", 0.25, 0, 0]], "relaxed_in": "r²SCAN", "starting_structure": "a calculated one from the Alexandria database"}, "values": {"mean_charges_e": {"Rb": 0.91, "Ag": 1.26, "Cd": 1.5, "F": -0.78}, "charges_of_unlike_sites_e": {"F1": -0.8, "F2": {"from": -0.79, "to": -0.73}}, "mean_basin_volumes_Å3": {"Rb": 25.6, "Ag": 14.5, "Cd": 13.7, "F": 15.4}}, "ground_state": {"method": "r²SCAN", "program": "our DFT code", "energy_above_hull_meV_per_atom": 19, "magnetic_order": "antiferromagnetic"}, "notes_on_the_results": {"notes": ["The remaining notes are on the crystal's structure and ground state.", "A distortion to a lower symmetry strains the crystal by up to 1.4% and shifts atoms by up to 0.09 Å, which is averaged out in the structure that is given.", "Without a U, the gap in r²SCAN of a compound with moments on an open d shell can be several times too narrow."]}, "run_times": {"this_property": ["Our DFT code, r²SCAN single point with Bader charges (40 atoms, 63 k-points, spin-polarised): 28 s on 16 vCPUs (AMD EPYC)."]}}